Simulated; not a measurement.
{"formula": "TiNb3", "space_group": "Fm-3m", "property": "plasma frequency and Fermi velocity", "method": {"name": "r²SCAN", "program": "The DFT code and BoltzTraP2 26.3.1", "known_error": "In our tests on 28 metals, its plasma frequencies missed the measured ones by 13% in the median and were mostly too high, most of all in the magnets Fe and FeSn, at 1.7 and 2.6 times the measured."}, "notes": ["BoltzTraP2 interpolated the bands from 104 irreducible k-points. The sums over the Fermi surface are at 300 K, without spin–orbit coupling. The plasma frequency is Drude's, unscreened. All electrons are taken to have one mean free path λ, which isn't calculated. Correlations that make electrons heavier are left out.", "These are the figures of the magnetic order that is given, and can change much with that order.", "The remaining notes are on the crystal's structure and ground state.", "r²SCAN can give a metal moments that are too large, or that the real one lacks, and can choose the wrong order."], "structure": {"cell": {"a": 6.584}, "sites": [["Ti", "4a", 0, 0, 0], ["Nb", "4b", 0.5, 0.5, 0.5], ["Nb", "8c", 0.25, 0.25, 0.25]], "relaxed_in": "r²SCAN", "starting_structure": "a calculated one from the Open Quantum Materials Database"}, "values": {"plasma_frequency_eV": 7.06, "rms_fermi_velocity_1e5_m_per_s": 4.9, "resistivity_times_mean_free_path_1e-16_ohm_m2": 5.14, "spin_polarisation_of_current_percent": 13}, "ground_state": {"method": "r²SCAN", "program": "dft", "energy_above_hull_meV_per_atom": 43, "magnetic_order": "ferromagnetic"}, "notes_on_the_results": {"notes": ["The mean plasma frequency is 5.31 eV for the majority spin and 4.66 eV for the minority spin, which add in squares. In these sums the two spins have 0.70 and 0.72 states per eV and atom, with root-mean-square velocities of 5.25 and 4.54 × 10⁵ m/s. With one relaxation time, the current's spin polarisation is 13%, in favour of the majority spin."]}, "run_times": {"this_property": ["r²SCAN single point with band energies, 2 runs (4 atoms, 16×16×16 k-mesh, spin-polarised): 24 s (bands at 45 k-points) and 25 s (bands at 104 k-points) on 4 vCPUs (Intel Xeon).", "r²SCAN single point with band energies (4 atoms, 16×16×16 k-mesh, bands at 320 k-points, spin-polarised): 12 s on 16 vCPUs (AMD EPYC).", "BoltzTraP2, band interpolation and Boltzmann transport, 2 runs (4 atoms): 16 s (11 bands, 104 irreducible k-points) and 26 s (12 bands, 45 irreducible k-points) on 4 vCPUs (AMD EPYC).", "Together these used 9.3 vCPU-minutes."]}}